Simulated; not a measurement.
{"formula": "Sr2GeS8O28", "space_group": "P2_1/c", "property": "point defect", "of": {"defect": "O vacancy", "site": ["O", "4e", 0.081, 0.0223, 0.1492]}, "method": {"name": "r²SCAN supercell at one k-point, searched from several starting structures in PBEsol, corrected for its size, and set against HSE06's band edges", "program": "VASP 6.6.1, with our DFT code for the band edges and the permittivity, and pydefect 0.10.1 for the correction", "known_error": "Seven anion vacancies' levels were 0.6 eV from measured ones on average; formation energies were 0.5 eV off for Schottky and Frenkel pairs, nearly all in halides, and a like calculation of neutral oxygen vacancies was 0.8 eV off."}, "notes": ["Charges from +2 to −2 were calculated, in a supercell of 156 atoms whose images lie 13.4 Å apart. There, at one mean-value k-point, away from Γ, VASP relaxed 15 defect structures with PBEsol, and then, with r²SCAN, the best at each charge that the defect held. A relaxation stops, often at its first step in the second functional, once it is predicted to gain under 4 meV more in the first or 8 meV in the second, and that gain is counted. One that runs out of steps may have up to 50 meV left. The size correction (after Kumagai and Oba) uses a static permittivity of 4.8 to 6.0 by axis. Of three sites it is on the one that is lowest at a charge of +2, by 0.02 and 0.06 eV in PBEsol. Its other charges were started only there, and on another site its levels may differ. Of the 14 sites that O has, only three were calculated.", "Only the nearest neighbours are listed, so longer bonds may be left out.", "The remaining notes are on the crystal's structure and ground state.", "The gap in r²SCAN is typically 20 to 30% too narrow, by our tests."], "caution": "Some of these results are doubtful; see the notes after them.", "structure": {"cell": {"a": 7.005, "b": 13.101, "c": 13.39, "beta": 114.04}, "sites": [["Sr", "4e", 0.3555, 0.1359, 0.6589], ["Ge", "2a", 0, 0, 0], ["S", "4e", 0.1246, 0.7201, 0.5883], ["S", "4e", 0.1853, 0.5284, 0.895], ["S", "4e", 0.2654, 0.0833, 0.2291], ["S", "4e", 0.2801, 0.1505, 0.9397], ["O", "4e", 0.0354, 0.6972, 0.0147], ["O", "4e", 0.0368, 0.0431, 0.6578], ["O", "4e", 0.0439, 0.1865, 0.8614], ["O", "4e", 0.081, 0.0223, 0.1492], ["O", "4e", 0.1419, 0.6258, 0.5276], ["O", "4e", 0.2188, 0.0826, 0.3336], ["O", "4e", 0.2489, 0.1885, 0.1977], ["O", "4e", 0.2457, 0.0604, 0.0013], ["O", "4e", 0.2661, 0.0063, 0.5062], ["O", "4e", 0.3079, 0.6037, 0.8695], ["O", "4e", 0.311, 0.7364, 0.6838], ["O", "4e", 0.3631, 0.1196, 0.8637], ["O", "4e", 0.3821, 0.2313, 0.0139], ["O", "4e", 0.4583, 0.0323, 0.2492]], "relaxed_in": "r²SCAN", "starting_structure": "a calculated one from the Materials Project"}, "values": {"stable_charges": null, "transition_levels": null, "formation_energy_with_fermi_level_at_valence_band_top_eV": null, "formation_energy_with_fermi_level_in_mid_gap_eV": null}, "ground_state": {"method": "r²SCAN", "program": "our DFT code", "energy_above_hull_meV_per_atom": 0, "magnetic_order": "none"}, "notes_on_the_results": {"notes": ["The band edges are HSE06's, by our DFT code, 5.7 eV apart. Aligned by the mean electrostatic potential, HSE06's valence-band top lies 0.86 eV below r²SCAN's, and its conduction-band bottom 0.45 eV above r²SCAN's, whose gap is 4.41 eV with the supercell's settings. Unless it is said below, a deep level stays put while those edges move, so its depth changes by that edge's shift.", "The defect's levels aren't settled, since at a charge of −1 and −2 a run didn't finish or didn't settle.", "The study goes on without counting those runs of the defect, so none of the numbers below is settled. As the Fermi level rises through the gap, the defect's charge goes from +2 to +1, then 0, then −2. (+2/+1) lies 1.04 eV above the valence-band top and 4.69 eV below the conduction-band bottom. (+1/0) lies 1.10 eV above the valence-band top and 4.63 eV below the conduction-band bottom. (0/−2) lies 3.79 eV above the valence-band top and 1.93 eV below the conduction-band bottom. It takes more than one electron at once (negative U), and there the charge −1 lies 0.12 eV higher.", "At a charge of +2, one O atom nearby moves 1.2 Å, to lie between two empty sites, and then has 1 S at 1.56 Å and 1 Ge at 1.83 Å, while 2 other O atoms move 0.8 to 1.0 Å. At a charge of +1, with one unpaired electron and 95% of the atoms' spin on one S and three O, its nearest S (at first 1.53 Å away) moves about 0.85 Å outwards. At a charge of 0, its nearest S (at first 1.53 Å away) moves about 0.35 Å inwards. At a charge of −2, its nearest S (at first 1.53 Å away) moves about 0.1 Å inwards.", "Formation energy, not settled: 1.24 eV with the Fermi level in mid-gap (−0.91 eV at the valence-band top and −2.63 eV at the conduction-band bottom), under the conditions of growth that favour the defect most, with a chemical potential, counted from the element at 0 K, of −1.65 eV for O, in equilibrium with elemental S, solid GeO₂ from the Materials Project and solid SrSO₄ from the Materials Project. Under the conditions that favour it least, it costs 0.55 eV more. Where the energy is below zero, the defect would form until it had moved the Fermi level.", "At a charge of −2 the defect can capture a hole from the valence-band top, which frees 3.68 eV. Its luminescence isn't settled, since its levels aren't, so these numbers are only for information. The atoms then move, by 5.6 amu^½ Å in mass-weighted distance, and give 1.30 eV to phonons, so the emission peaks at 2.38 eV. Of that relaxation, 0.34 eV is the correction for the cell's size, mostly for the ions' polarisation beyond it. The motion and its forces are only those within the cell. By the forces that set off that motion, the phonons' mean energy is 63 meV, and so the Huang–Rhys factor is 21. That makes the band 0.67 eV wide at half its height in the cold, and 0.74 eV at 300 K. The two states' parabolas cross 1.1 eV up, which is the classical barrier to capture without light. Any error in HSE06's gap passes into these energies. This capture is at the level (−1/−2), 3.68 eV above the valence-band top and 2.05 eV below the conduction-band bottom. That isn't among the levels above, since the state at a charge of −1 misses being stable by 0.12 eV where it comes nearest. In that state, with one unpaired electron and 35% of the atoms' spin on one Ge, its nearest S (at first 1.53 Å away) moves about 0.15 Å inwards.", "At a charge of −1 and −2 at least one starting structure didn't settle, or rearranged the whole cell, and is left out."]}, "run_times": {"this_property": ["Our DFT code, r²SCAN single point (78 atoms, 12 k-points): 10 s on 16 vCPUs (AMD EPYC).", "Our DFT code, HSE06 single point (78 atoms, 4 k-points): 4.5 min on 32 vCPUs (Intel Xeon).", "Our DFT code, r²SCAN single point with band energies (78 atoms, 20 k-points, bands at 4 k-points): 33 s on 16 vCPUs (Intel Xeon).", "Our DFT code, r²SCAN DFPT Γ-point phonons, permittivity and Born charges with their ground state (78 atoms, 12 k-points, further k-points of its own for the field's response): 10 min on 16 vCPUs (Intel Xeon).", "pydefect, finite-size charge corrections, 15 runs: 2 to 4 s each on 4 vCPUs (AMD EPYC), summing to 40 s.", "Its runs, timed or not, include those on the perfect crystal, and any on an element, but not those behind its hull of competing phases."]}}